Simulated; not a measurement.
{"formula": "LiAmTi2O6", "space_group": "Pmc2_1", "property": "Bader charges", "method": {"name": "r²SCAN, with Bader's analysis of the density", "program": "our DFT code", "known_error": "In our tests on over 100 crystals, our DFT code's and VASP's mean charges of an element differed by 0.01 e in the median, and by about 0.3 e at most, in perchlorates, where our DFT code's match a calculation with all the electrons."}, "notes": ["Sites are numbered by element in the order of the structure's list, and are given only where an element's atoms differ by 0.05 e or more.", "A Bader charge is not an oxidation state: in a salt it's usually smaller, and in an alloy it also counts how the atoms share the space.", "Our own script averages the atoms' charges, and gives any maximum of the density on a bond between two like atoms of a non-metal or metalloid to those atoms.", "The values leave out spin–orbit coupling.", "The remaining notes are on the crystal's structure and ground state.", "Nearly all the compounds of Am from which the hull is built are copies of like elements' compounds, so a missing competing phase is likelier than usual.", "A partly filled 5f shell has several states in r²SCAN, and a calculation can end in one that is up to 0.1 eV per atom above the lowest, with another gap and another ranking of the magnetic orders. In our tests against measurement, r²SCAN bound trivalent americium too weakly, by about 0.8 eV for each Am atom, and tetravalent by 0.4. So it can make americium divalent where it really isn't.", "The ground state's moments on americium are the spins alone, without the orbital moments that spin–orbit coupling brings. In trivalent americium, the usual kind, the orbital moment cancels the spin, so americium may really have no moment.", "r²SCAN puts the filled 5f levels of americium too high and the empty ones too low, so the real gap may be much wider than r²SCAN's, as it was by 1.5 to 2 eV in our tests of three dioxides.", "With spin–orbit coupling a gap in r²SCAN is usually too narrow, so it needn't be nearer the real one than the gap without.", "r²SCAN can choose the wrong magnetic order, or give one to a crystal that really has none."], "values": {"mean_charges_e": {"Li": 0.91, "Am": 2.11, "Ti": 2.32, "O": -1.28}, "charges_of_unlike_sites_e": {"O1": -1.27, "O2": -1.32, "O3": -1.26, "O4": -1.27}, "mean_basin_volumes_Å3": {"Li": 3.5, "Am": 15.9, "Ti": 7.0, "O": 13.0}}, "structure": {"cell": {"a": 7.623, "b": 5.313, "c": 5.499}, "sites": [["Li", "2a", 0, 0.2095, 0], ["Am", "2b", 0.5, 0.2383, 0.0781], ["Ti", "4c", 0.2342, 0.2617, 0.5981], ["O", "2a", 0, 0.1549, 0.6257], ["O", "2b", 0.5, 0.3268, 0.6409], ["O", "4c", 0.2155, 0.438, 0.936], ["O", "4c", 0.2971, 0.0433, 0.3442]], "relaxed_in": "r²SCAN", "starting_structure": "a guess, made by putting other elements into another crystal's structure, with its cell estimated from like compounds, by learned potentials and a fit to DFT's volumes"}, "ground_state": {"method": "r²SCAN", "program": "our DFT code", "energy_above_hull_meV_per_atom": 15, "magnetic_order": "antiferromagnetic"}, "run_times": {"this_property": ["Our DFT code, r²SCAN single point with Bader charges (20 atoms, 200 k-points, spin-polarised): 1.8 min on 16 vCPUs (Intel Xeon)."]}}